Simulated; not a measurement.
{"fragment": "Mo(C2H5)Br3", "formula": "MoC2H5Br3", "face": "Mo(110)", "about": "Part of a network of reactions for the thermal atomic layer deposition of Mo on itself. The slab was cut from the crystal at rev-vdW-DF2's lattice (a = 3.149 Å), and is 6.7 Å thick, with its lowest 50% of atoms held. In rev-vdW-DF2's tests of this slab with Cl, CO and an adatom, a finer k-mesh than the energies' moved an energy of adsorption by up to 0.03 eV (1.5%), a wider cell (where the site was the same) by 0.02 eV (0.8%), and more held layers by 0.02 eV (0.9%), where the percentages are of those energies' mean size. ", "method": "Plane-wave PAW DFT. rev-vdW-DF2 made the structures and vibrations, from starts that learned potentials proposed, and r²SCAN+rVV10, optB88-vdW and RPBE are single points on those structures. optB88-vdW is close kin to rev-vdW-DF2, so their agreement shows little, and RPBE has no dispersion, so it binds large fragments too weakly. A star marks what is adsorbed. Each fragment is alone in its cell on a clean face, where a film that grows is crowded and rough. Energies are electronic, with no zero-point energy unless they say so. The slab is Mo64, with its lowest 32 atoms held, in a cell of 1.12 nm² by 25 Å, with a dipole correction. Its k-mesh is 2×2 shifted for structures and 3×3 for energies, which are extrapolated from a Gaussian smearing of 0.2 eV. Each energy had a search for lower electronic states. rev-vdW-DF2's also tested for a magnet, and the other methods have spin only where it found one. Free molecules and solids were relaxed in rev-vdW-DF2 too, in cells and meshes of their own, and each method has one cutoff for them and the slab. Atoms count as bonded within 1.22 times the sum of their covalent radii plus 0.1 Å, and hollows of different stacking aren't told apart. Wavenumbers are with the slab held still, so by the reduced mass the stretch of a bond to one of its atoms is too low, by up to about half where that atom is much the lighter.", "search": "The learned potential PET-MAD relaxed 112 starts, which were made by docking it at random sites. It then tried 96 changes to the lowest. Another learned potential relaxed 144 more starts. DFT relaxed 5 of the proposed structures.", "known_errors": ["Against 9 binding energies of H, O and small molecules on Ru, Rh and Ir, derived from measurements, the mean absolute error was 0.33 eV (29% of the mean size) in rev-vdW-DF2, 0.49 (43%) in r²SCAN+rVV10, 0.33 (29%) in optB88-vdW and 0.29 (25%) in RPBE. In rev-vdW-DF2, all of them were too strong. RPBE's error is mostly that of NH₃ and two alkanes, which it binds too weakly or not at all. In rev-vdW-DF2, 7 differences between them of over 0.2 eV (0.61 on average) were 25% off, and 100% had the right sign. So rev-vdW-DF2 missed our pass mark (0.2 eV and 25%, with differences under 50% off and 85% right in sign). Trends between faces are barely tested. No measured case had a halogen, a precursor or a large ligand, or was on Mo or a compound.", "In all 26 whole reactions that were checked against tabulated enthalpies (of metal halides, carbonyls and RuO₄), all four methods put the way from the gaseous precursor to the film too far uphill, by a mean 1.6 to 1.9 eV a molecule (47% to 57% of the mean size). Their spread doesn't show this error, and how it's shared among the steps is unknown.", "A random 75 early fragments were searched again, about three times as hard and from another seed. In rev-vdW-DF2 that found a state over 0.1 eV lower (3% of a mean formation energy) in 6 of them, by at most 0.8 eV. The larger ones among them had had about 50 to 65 starts on PET-MAD, where later ones have 112."], "first_starts_that_became_something_else_on_PET-MAD": {"Mo(C2H5)Br* + 2 Br*": 27, "Mo(C2H5)Br2* + Br*": 14, "Mo(C2H5)* + 3 Br*": 3, "MoBr2* + C2H5* + Br*": 1}, "formation_energy_eV": {"reaction": "Mo(solid) + 3 HBr(g) + 2 CH4(g) → Mo(C2H5)Br3* + 3 H2(g)", "rev-vdW-DF2": -4.44, "r²SCAN+rVV10": -4.91, "optB88-vdW": -4.6, "RPBE": -2.1, "range": "2.81 eV, 70% of their mean size (0.47 eV without RPBE)", "signs": "agree"}, "in_rev-vdW-DF2": {"bonded": "Mo to 3 Mo; Br to 3 Mo (×2); Br to 2 Mo; C to 1 Mo", "bonds_to_the_slab_Å": {"Mo1–Mo(s)": [2.55, 2.57, 2.57], "Br2–Mo(s)": [2.72, 2.73, 2.93], "Br3–Mo(s)": [2.73, 2.85], "Br4–Mo(s)": [2.71, 2.77, 3.04], "C5–Mo(s)": [2.57]}, "own_bonds_Å": {"Mo1–Br2": 2.88, "Mo1–Br3": 2.73, "Mo1–Br4": 2.88, "Mo1–C5": 2.2, "Mo1–C8": 2.57, "C5–C8": 1.53}, "bader_charge_e": -1.38, "bader_charges_e": {"Mo1": 0.59, "Br2": -0.52, "Br3": -0.52, "Br4": -0.53, "C5": -0.36, "C8": -0.01}, "work_function_eV": {"clean": 4.84, "with_it": 4.04}, "d_band_centre_of_the_bonded_atoms_when_clean_eV": -0.21, "largest_move_of_a_slab_atom_Å": 0.16, "wavenumbers_cm-1": "36 59 67 75 82 88 102 104 113 128 134 138 178 192 223 254 266 435 647 870 910 969 1098 1169 1342 1368 1377 1463 2582 2708 2922 2962 3034", "poses_and_their_eV_above_it_on_the_structures_mesh": [["Mo to 3 Mo; Br to 3 Mo (×2); Br to 2 Mo; C to 1 Mo", 0.0], ["Mo to 3 Mo; Br to 3 Mo; Br to 2 Mo (×2); C to 1 Mo; H to 1 Mo", 0.05]], "structure_Å": "Mo1 0.00 0.00 1.99; Br2 0.78 -2.76 2.24; Br3 -0.31 2.67 2.47; Br4 2.86 0.18 2.30; C5 -2.09 -0.32 2.58; H6 -2.76 -1.14 2.21; H7 -2.70 0.59 2.64; C8 -1.52 -0.70 3.95; H9 -2.08 -0.22 4.76; H10 -1.48 -1.78 4.11; H11 -0.46 -0.32 4.12; Mo(s) -1.50 -0.96 0.16; Mo(s) 1.26 -0.97 -0.03; Mo(s) 0.36 1.63 0.04; Mo(s) -0.64 -3.51 0.04; Mo(s) 2.20 -3.60 0.07; Mo(s) -0.64 4.19 0.09; Mo(s) 4.01 -0.98 0.06; Mo(s) 3.06 1.64 0.03"}, "doubts": ["Some of these results are doubtful; see the notes after them."], "notes_on_the_results": {"doubts": ["In DFT 2 of its 5 starts didn't stay whole, and the lowest of those became Mo(C2H5)Br* + 2 Br*, so this minimum may be a high and short-lived one, whose energy is no guide to how strongly the face binds it."]}, "run_times": ["a search for a fragment's poses with the learned potential PET-MAD (75 atoms): 496 s on 16 vCPUs (Intel Xeon).", "relaxations with a learned potential, and not DFT (75 atoms): 17 s on one shared H100.", "rev-vdW-DF2 relaxation of a slab, 6 runs (64 to 75 atoms): 29 to 761 s each on 16 vCPUs (AMD EPYC, Intel Xeon).", "rev-vdW-DF2 single point on a slab, with a search for lower electronic states, 4 runs (64 to 75 atoms): 20 to 403 s each on 16 vCPUs (AMD EPYC).", "r²SCAN+rVV10 single point on a slab, with a search for lower electronic states, 2 runs (64 to 75 atoms): 166 to 181 s each on 16 vCPUs (AMD EPYC).", "optB88-vdW single point on a slab, with a search for lower electronic states, 2 runs (64 to 75 atoms): 41 to 64 s each on 16 vCPUs (AMD EPYC).", "RPBE single point on a slab, with a search for lower electronic states, 2 runs (64 to 75 atoms): 45 to 57 s each on 16 vCPUs (AMD EPYC).", "rev-vdW-DF2 force constants of an adsorbate by finite differences in the DFT code, 2 runs (75 atoms): 601 to 1,179 s each on 16 vCPUs (AMD EPYC, Intel Xeon)."]}